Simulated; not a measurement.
{"formula": "Ag3CuF6", "space_group": "P2_1/c", "property": "relaxed structure and formation energy", "method": {"name": "r²SCAN+U (U = 3 eV on Cu)", "program": "dft", "known_error": "On oxides, oxysalts and halides of mono- and divalent Cu in our tests, each left out of the fit of its elements' energies, it missed measured formation enthalpies by 0.02 eV per atom on average. Its competing phases and elements may have used one too. Put on one zero, their energies agreed within 0.13 meV per atom in nine of ten, but about one magnetic run in fifty ended in another state."}, "notes": ["A learned potential took the relaxation's first steps, and DFT finished it. No distortion of lower symmetry was looked for, except any that an order of spins or orbitals brings, so the crystal may be unstable against one.", "The hull is built from a list of measured and predicted phases of these elements, in the same method. Most of those were relaxed by a learned potential and then loosely by DFT, which in a few left the potential's cell as it was.", "The energies of the metals with a U, and of O₂, F₂ and Cl₂, each have a shift that is fitted to measured formation enthalpies.", "A label such as Ag1 counts that element's sites, in the structure's order.", "The formation energy is relative to fcc Ag, Cu's fitted energy and F₂'s fitted energy.", "Our list of phases has no other structure of this formula, so none was compared.", "r²SCAN+U can choose the wrong magnetic order, or give one to a crystal that really has none.", "Where Cu is beyond divalent, the gap and the moments can be false: r²SCAN with a U gave both to LaCuO₃, whose films are paramagnetic metals (Wang et al., arXiv:2504.07369, 2025)."], "caution": "Some of these results are doubtful; see the notes after them.", "structure": {"cell": {"a": 5.77, "b": 5.932, "c": 9.708, "beta": 126.18}, "sites": [["Ag", "2a", 0, 0, 0], ["Ag", "4e", 0.2283, 0.0607, 0.7516], ["Cu", "2d", 0.5, 0, 0.5], ["F", "4e", 0.1241, 0.2006, 0.4447], ["F", "4e", 0.2914, 0.7295, 0.4427], ["F", "4e", 0.3703, 0.0412, 0.2646]], "relaxed_in": "r²SCAN+U (U = 3 eV on Cu)", "before_relaxation": {"source": "a calculated one from the Open Quantum Materials Database", "space_group": "P2_1/c", "cell": {"a": 5.611, "b": 5.787, "c": 9.68, "beta": 124.55}, "sites": [["Ag", "2a", 0, 0, 0], ["Ag", "4e", 0.2291, 0.0542, 0.7487], ["Cu", "2d", 0.5, 0, 0.5], ["F", "4e", 0.1642, 0.1854, 0.4541], ["F", "4e", 0.2713, 0.7199, 0.4421], ["F", "4e", 0.3683, 0.0369, 0.2653]]}}, "values": {"formation_energy_eV_per_atom": -1.436, "energy_above_hull_meV_per_atom": 11, "band_gap_eV": 0.51, "gap_is_direct": false, "least_direct_gap_eV": 0.53, "density_g_per_cm3": 6.2, "volume_Å3_per_atom": 13.41, "magnetic_order": "antiferromagnetic", "kind_of_order_is_decided_in_this_method": true, "net_moment_μB_per_formula_unit": 0.0, "dimensions_of_bonding": 3, "is_polar": false, "nearest_neighbours_Å": {"Cu–F": 1.88, "Ag–F": 2.1}, "neighbours": {"Ag1": "6 F (2 at 2.10, 2 at 2.18 and 2 at 2.47 Å) [AgF₆ octahedron, uneven bonds]", "Ag2": "8 F at 2.36 to 2.79 Å", "Cu": "6 F (2 at 1.88, 2 at 1.96 and 2 at 2.24 Å) [CuF₆ octahedron, uneven bonds]", "F1": "4 Ag (1 at 2.10, 1 at 2.36 and 2 at 2.69 to 2.79 Å) and 1 Cu at 2.24 Å", "F2": "1 Cu at 1.88 Å and 4 Ag at 2.40 to 2.79 Å", "F3": "1 Cu at 1.96 Å and 3 Ag (1 at 2.18, 1 at 2.48 and 1 at 2.49 Å)"}, "shortest_distances_of_other_pairs_Å": {"Ag–Cu": 3.26, "Ag–Ag": 3.27}, "lowest_mixture_of_other_formulas": [{"formula": "Ag2CuF4", "space_group": "P2_1/c", "share_of_atoms": 0.7, "formation_energy_eV_per_atom": -1.491, "structure_is_from": "our own calculations"}, {"formula": "AgF2", "space_group": "Pbca", "share_of_atoms": 0.3, "formation_energy_eV_per_atom": -1.342, "structure_is_from": "the Materials Project"}], "energy_above_that_mixture_meV_per_atom": 11}, "notes_on_the_results": {"notes": ["Occupations of the d shells' natural orbitals, out of 1 for each spin, with U = 3 eV on Cu: Cu, majority 1.00 × 2, 0.99 × 2, 0.98 and minority 1.00 × 2, 0.99, 0.96, 0.24.", "The electrons with a U may settle in several states, and this is the lowest that a search found in this cell.", "The band gap is indirect, from a point near k = (0.25, 0.07, −0.55) to a point near k = (0.32, 0.19, −0.81). At their nearest, the two edges' k-points lie 0.21 Å⁻¹ apart. The least direct gap lies at the zone-boundary point k = (0.5, 0, 0). Here k is in the reciprocal axes of the conventional cell.", "The crystal has moments on Ag, which has no U, and in our tests on such compounds the gap in r²SCAN+U was typically a third of HSE06's."]}, "run_times": {"relaxation_and_ground_state": ["The learned potential PET-MAD, first guess at the structure, which DFT may not use (20 atoms): 16 s on 4 vCPUs (AMD EPYC).", "r²SCAN+U single point, 5 runs (20 atoms): from 19 s (72 k-points, light settings) to 31 s (24 k-points, spin-polarised, light settings) on 4 vCPUs (AMD EPYC), summing to 2.2 min.", "r²SCAN+U single point, 26 runs (spin-polarised): from 13 s (20 atoms, 72 k-points, light settings) to 95 s (20 atoms, 150 k-points) on 16 vCPUs (AMD EPYC), summing to 18 min.", "r²SCAN+U search for the lowest filling of the orbitals, 2 runs (20 atoms, 12 k-points, spin-polarised, light settings): 30 s to 4.5 min each on 4 vCPUs (AMD EPYC).", "r²SCAN+U relaxation, 2 runs (20 atoms, spin-polarised): 68 s (72 k-points, 8 steps) and 1.9 min (150 k-points, 14 steps) on 16 vCPUs (AMD EPYC).", "r²SCAN+U single point with band energies, 3 runs (20 atoms, 150 k-points, spin-polarised): from 43 s (bands at 30 k-points) to 56 s (bands at 261 k-points) on 16 vCPUs (AMD EPYC), summing to 2.4 min.", "Together these used 6.8 vCPU-hours."]}}